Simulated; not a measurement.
{"formula": "Rb4Mn3Cl10", "space_group": "I4/mmm", "property": "orbital make-up of the electronic states", "method": {"name": "r²SCAN+U+rVV10 (U = 1.7 eV on Mn), with Löwdin's projections of the states", "program": "our DFT code", "known_error": "In our tests on eleven compounds of Cr to Ni, VASP's U, which acts on other orbitals than our DFT code's, gave the d states 1 to 9 points more of the valence edge, in one made the lowest empty state another band's, and moved the d states' centre up by up to 0.4 eV and the anion's p down by up to 0.6 in the five where those were compared, while another choice of orbitals often changes a share by 10 to 60% of itself."}, "notes": ["Our DFT code projects the states on free atoms' orbitals, made orthogonal by Löwdin's method, and our own script averages over energy, so counts and shares are approximate.", "A shell's centre is the mean energy of the middle 80% of its filled states, over all its element's atoms, and its marks are the means around their 10% and 90% points. Its count includes its share of the bonds, so a formally empty shell has one too.", "Energies are from the valence-band top, and states are counted down to −12 eV, or −17 for Rb 4p and Cl 3p. A shell may have gaps between its marks, so its centre is a mean and needn't be a level. Weight in a distant band can pull a mark far out, and the centre too.", "The U lowers the filled states of the shell that it acts on and raises the empty ones, so these figures depend on its size.", "The shares of the highest filled and the lowest empty state are means over any states that are degenerate with them. Those within 0.3 eV can differ, since a flatter band nearby can outweigh that state.", "The rest of the states lies in shells that aren't named, such as most elements' outer s, or in no orbital, as between the atoms. Most metals' empty p shells aren't projected on, so their neighbours' counts and shares take in part of that weight.", "These states are calculated without spin–orbit coupling, which would split Rb 4p.", "The remaining notes are on the crystal's structure and ground state.", "In our tests on five chlorides and bromides, the gap in r²SCAN with a U was up to 1.5 eV too narrow.", "r²SCAN+U+rVV10 can choose the wrong magnetic order, or give one to a crystal that really has none."], "values": {"filled_shells": {"Rb 4p": {"electrons_per_atom": 6.0, "centre_eV": -9.09, "lower_mark_eV": -9.2, "upper_mark_eV": -9.0}, "Mn 3d": {"electrons_per_atom": 5.2, "centre_eV": -2.49, "lower_mark_eV": -3.8, "upper_mark_eV": -0.4}, "Cl 3p": {"electrons_per_atom": 5.7, "centre_eV": -1.86, "lower_mark_eV": -3.7, "upper_mark_eV": -0.7}}, "shares_within_0.3_eV_of_the_valence_band_top_percent": {"Cl 3p": 59, "Mn 3d": 38, "the rest": 3}, "shares_within_0.3_eV_of_the_conduction_band_bottom_percent": {"Mn 3d": 86, "Cl 3p": 3, "the rest": 12}, "shares_of_the_highest_filled_state_percent": {"Cl 3p": 65, "Mn 3d": 33, "the rest": 2}, "shares_of_the_lowest_empty_state_percent": {"Mn 3d": 66, "Cl 3p": 2, "the rest": 32}}, "structure": {"cell": {"a": 5.033, "c": 36.095}, "sites": [["Rb", "4e", 0, 0, 0.2996], ["Rb", "4e", 0, 0, 0.4318], ["Mn", "2a", 0, 0, 0], ["Mn", "4e", 0, 0, 0.141], ["Cl", "4c", 0, 0.5, 0], ["Cl", "4e", 0, 0, 0.0698], ["Cl", "4e", 0, 0, 0.21], ["Cl", "8g", 0, 0.5, 0.1379]], "relaxed_in": "r²SCAN+U+rVV10 (U = 1.7 eV on Mn)", "starting_structure": "a calculated one from the Alexandria database"}, "ground_state": {"method": "r²SCAN+U+rVV10", "program": "our DFT code", "energy_above_hull_meV_per_atom": 0, "magnetic_order": "antiferromagnetic"}, "notes_on_the_results": {"notes": ["The highest energy at which Rb 4p holds most of the states is −8.95 eV, and the next band begins 3.95 eV above that."]}, "run_times": {"this_property": ["Our DFT code, r²SCAN+U+rVV10 single point with density of states (34 atoms, 4×4×4 k-mesh, 8×8×8 k-mesh for the density of states, spin-polarised): 2.3 min on 16 vCPUs (AMD EPYC)."]}}